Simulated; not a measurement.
{"material": "amorphous Hf₆₇Zr₂₅Al₈ oxide", "nominal_atomic_percent": {"Al": 2.7, "Hf": 22.64, "O": 66.22, "Zr": 8.45}, "how_its_cells_were_made": "The learned potential PET-MAD-S 1.6 cooled 6 melts of about 100 atoms (starting temperature 4300 to 4500 K) at 95 to 98 K/ps, with its pressure corrected to DFT's, to 45% of their starting temperature, and then to 300 K in a few ps. VASP, in r²SCAN+rVV10 without spin, then relaxed each glass's atoms and volume at 0 K. Springs kept the hot anions from pairing. So fast a quench leaves more disorder than a real glass has, and the composition may really crystallise or unmix.", "cells": 6, "density": {"method": "The volume that VASP's r²SCAN+rVV10 gave after the learned potential's quench.", "known_error": "It was 4% from the measured density (root mean square) in 45 oxide glasses and dense films.", "g_per_cm3": 8.15}, "thermal_conductivity": {"method": "Calculated by the harmonic theory of Allen and Feldman, in r²SCAN+rVV10 without spin, by our plane-wave PAW DFT code. That relaxed each cell's atoms again at its volume, to 0.003 eV/Å, and found its force constants by perturbation theory, at 500 eV and Γ. They were interpolated to 4×4×4 wavevectors, with the long-ranged forces of the Born charges. A mode's diffusivity sums its couplings to the others by the heat flux, and we gave that sum's delta function a Gaussian's standard deviation of 1.1 to 1.2 meV, which is four spacings of the lower half of the modes. The modes have Bose–Einstein statistics, and the structure is frozen at every temperature. Anharmonicity, the long free paths of sound waves, any electrons' heat and a film's interfaces are left out.", "known_error": "It usually reads low, and it failed its check on films. For about 55 bulk oxide glasses at room temperature, it gave a median 0.8 of the measured value, and 0.65 to 1.1 for eight in ten. About a quarter of those were measured as diffusivities, which we multiplied by our own heat capacities. For 19 oxide and nitride films the median was 0.8 too, but that range was 0.5 to 1.6, and it predicted the changes between one laboratory's films no better than assuming none. In–Zn and In–Ga–Zn oxides read 0.45 to 0.75, and no oxide of Hf or Zr could be checked. Other temperatures are nearly unchecked, and the cold values can be much lower still, as Si₃N₄'s was at 100 K.", "numerical_tests": "In tests on three to fourteen oxide cells each, other k-points, a higher cutoff or HSE06 moved the value at 300 K by under 2%. Twice the atoms moved Al₂O₃'s by 2%, and SiO₂'s by −1 ± 8%. VASP's force constants, with our own sum, agreed within 3% in two cells.", "cautions": ["Some of these results are doubtful; see the notes after them."], "at_300_k_w_per_m_k": 0.889, "its_standard_error_over_the_cells": 0.03, "by_cell_at_300_k_w_per_m_k": {"1": 0.844, "2": 1.02, "3": 0.816, "4": 0.862, "5": 0.869, "6": 0.919}, "thermal_diffusivity_at_300_k_mm2_per_s": 0.346, "by_temperature_w_per_m_k": {"100 K": 0.42, "150 K": 0.592, "200 K": 0.723, "250 K": 0.82, "300 K": 0.889, "400 K": 0.976, "500 K": 1.02, "600 K": 1.05}, "notes_on_the_results": {"cautions": ["In cell 6, some interpolated modes away from Γ are imaginary, and are left out."]}}, "minimum_thermal_conductivity": {"method": "Cahill and Pohl's formula, for comparison, with the speeds of sound from Voigt's averages of VASP's r²SCAN+rVV10 elastic constants. For those a learned potential proposed how the ions follow a strain.", "known_error": "For about 75 oxides and nitrides, the value at 300 K was a median 1.0 times the measured one, and 0.7 to 1.6 for eight in ten. Such cells' Young's moduli average about a fifth under the measured ones, so the speeds are probably a tenth low.", "longitudinal_and_transverse_speeds_km_per_s": [5.06, 2.58], "at_300_k_w_per_m_k": 0.96, "at_high_temperature_w_per_m_k": 1.1}, "thermodynamics": {"method": "Our harmonic sums over the same r²SCAN+rVV10 modes of our DFT code, at constant volume.", "known_error": "They weren't checked against measurements. They leave out anharmonicity, expansion, the glass transition and the configurational entropy.", "heat_capacity_j_per_g_k": {"100 K": 0.127, "150 K": 0.193, "200 K": 0.246, "250 K": 0.285, "300 K": 0.315, "400 K": 0.352, "500 K": 0.373, "600 K": 0.386}, "vibrational_entropy_at_300_k_j_per_k_and_mole_of_atoms": 19.4, "zero_point_energy_mev_per_atom": 69.3}, "vibrations": {"method": "Our sums over the same harmonic r²SCAN+rVV10 modes and Allen–Feldman diffusivities of our DFT code, with the cells pooled. A participation ratio is 1 where all atoms share a mode's energy equally.", "known_error": "They weren't checked against measurements. In four cells of various glasses, VASP's wavenumbers agreed within about 5 cm⁻¹ (root mean square). So small a cell describes the lowest band poorly, and overstates a localised mode's participation ratio.", "columns": ["per cent of the modes", "their mean diffusivity in mm²/s", "per cent of the conductivity at 300 K", "their mean participation ratio at Γ", "per cent of the infrared intensity at Γ, by the Born charges of every cell"], "by_wavenumber_per_cm": {"0 to 50": [1.6, 0.886, 5.4, 0.19, 0.1], "50 to 100": [7.1, 0.489, 13.3, 0.22, 0.7], "100 to 150": [9.6, 0.404, 14.4, 0.25, 1.6], "150 to 200": [8.6, 0.362, 11.3, 0.32, 3.2], "200 to 250": [7.9, 0.294, 8.1, 0.36, 5.8], "250 to 300": [7.5, 0.274, 6.9, 0.37, 11.3], "300 to 350": [7.1, 0.301, 6.8, 0.36, 14.0], "350 to 400": [7.0, 0.322, 6.7, 0.36, 14.2], "400 to 450": [7.2, 0.332, 6.6, 0.36, 11.4], "450 to 500": [7.3, 0.31, 5.8, 0.35, 10.2], "500 to 550": [6.8, 0.296, 4.7, 0.33, 8.5], "550 to 600": [5.7, 0.281, 3.4, 0.3, 6.8], "600 to 650": [4.3, 0.277, 2.3, 0.29, 4.7], "650 to 700": [3.5, 0.282, 1.7, 0.3, 2.3], "700 to 750": [3.5, 0.28, 1.5, 0.25, 1.7], "750 to 800": [3.1, 0.203, 0.8, 0.17, 1.6], "800 to 850": [1.7, 0.121, 0.2, 0.1, 1.3], "850 to 900": [0.5, 0.076, 0.0, 0.03, 0.6], "900 to 950": [0.1, 0.032, 0.0, 0.04, 0.1]}}, "dielectric_response": {"method": "Perturbation theory in r²SCAN+rVV10 by our DFT code, on a shifted 2×2×2 mesh, with the ions' part from the harmonic modes at Γ. One soft mode can dominate that part in a cell, so these are medians over every cell.", "known_error": "These weren't themselves checked against measurements. In 356 oxide cells both constants were a median 2% above those of a method in VASP, whose static constant erred by about 25% against measured oxides. That one was 1.6 to 1.8 times too high for five of nine films with much La or Zr, and only 0.4 to 0.6 of the four highest measured constants, those of Nb₂O₅, SrTa₂O₆, LaLuO₃ and a bismuth borate.", "electronic_dielectric_constant": 4.39, "static_dielectric_constant": 19.3, "mean_born_charges_e": {"Al": 3.02, "Hf": 5.0, "O": -2.48, "Zr": 5.05}}, "run_times": ["r²SCAN+rVV10 relaxation, perturbation theory with a field and Allen–Feldman sums in our DFT code, 6 runs (98 to 101 atoms): 562 to 1,263 s each on 16 vCPUs (AMD EPYC)."]}